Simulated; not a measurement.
{"formula": "Sc4RuAl3", "space_group": "P4/mmm", "property": "Mössbauer parameters", "of": {"nucleus": "99Ru"}, "method": {"name": "r²SCAN", "program": "dft", "known_error": "In our tests its isomer shifts missed 11 measured ones by 0.06 mm/s on average, of a range of 1.9."}, "notes": ["The parameters are for atoms at rest. Velocities are for the γ ray of 89.4 keV. The coupling is eQVzz, for the excited level's tabulated quadrupole moment Q of +231 mb (Stone, IAEA, INDC(NDS)-0833, 2021).", "The isomer shift is against Ru metal, from the density at the nucleus by a straight line that is fitted to the measured shifts of 11 sites. Four of those are complex ions, which we calculated in salts of our own choice. We haven't compared this nucleus's calculated couplings with measured ones."], "values": {"sites": {"Ru": {"isomer_shift_mm_per_s": -0.09, "quadrupole_coupling_mm_per_s": 0.07, "Vzz_1e21_V_per_m2": 0.85, "asymmetry": 0, "Vzz_axis": "along c"}}}, "structure": {"cell": {"a": 3.308, "c": 13.53}, "sites": [["Sc", "2g", 0, 0, 0.1103], ["Sc", "2g", 0, 0, 0.3692], ["Ru", "1c", 0.5, 0.5, 0], ["Al", "1d", 0.5, 0.5, 0.5], ["Al", "2h", 0.5, 0.5, 0.2389]], "relaxed_in": "r²SCAN", "starting_structure": "a calculated one from the Alexandria database"}, "ground_state": {"method": "r²SCAN", "program": "dft", "energy_above_hull_meV_per_atom": 2, "magnetic_order": "none"}, "notes_on_the_results": {"notes": ["By Löwdin's projections, Ru's d orbitals hold 7.50 electrons, and dxy + dx²−y² − (dxz + dyz)/2 − dz² is +0.04, with z along the axis of Vzz. These counts move charge from anions to cations, so they compare only between sites with like neighbours, and to about 0.03 electron. A positive imbalance makes Vzz more positive, but uneven p orbitals, which aren't counted, often outweigh it."]}, "run_times": {"this_property": ["r²SCAN single point with electric field gradients (8 atoms, 2,592 k-points): 13 s on 16 vCPUs (AMD EPYC).", "r²SCAN single point with electric field gradients (8 atoms, 1,350 k-points): 23 s on 4 vCPUs (AMD EPYC).", "r²SCAN single point (8 atoms, 576 k-points): 13 s on 4 vCPUs (AMD EPYC).", "Together these used 5.9 vCPU-minutes."]}}